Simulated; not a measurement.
{"material": "amorphous Ho₀.₇Si₀.₃O₁.₆₅ on 4H-SiC", "family": "amorphous insulators on GaN and silicon carbide", "design": {"channel": "4H-SiC", "host": "Ho", "guest": "Si", "share": 0.3, "nitrogen": 0}, "what": "one cell of amorphous Ho₀.₇Si₀.₃O₁.₆₅", "formula": "Ho28O66Si12", "method": "Quenched from the melt with the learned potential PET-MAD, which also gave the vibrations, and relaxed with its cell in r²SCAN (our DFT code). The gap with vibrations is from one snapshot, so its difference from the gap at rest is noisy. A gap is at Γ. It passes over one filled level for every 20 anions, and up to as many empty ones that are spread over fewer than ten atoms. The optical permittivity is from r²SCAN in VASP.", "check_against_measurements": {"summary": "Barriers for holes were compared with 18 photoemission values from three groups, mostly of simple oxides on GaN. A change of insulator within one group's values was 0.63 eV off, against 1.03 eV for predicting no change, but among the metal oxides alone it was hardly better than predicting no change. Barriers for electrons failed the same check (1.6 eV off, no better than no change), and oxynitrides, the interface's own dipole and the other properties are unchecked.", "properties": {"barrier for holes": {"bar": "missed, with an error in a change of 0.63 eV, where 0.5 was allowed and predicting no change gives 1.03", "least_change_taken_as_resolved": "0.65 eV"}}, "failed": {"barrier for electrons": "an error in a change of 1.63 eV, against a bar of 0.50 and 1.60 for predicting no change"}}, "known_limit": "Against 12 measured cases on GaN and SiC, ten of this method's conduction edges were within about 0.8 eV, as often high as low. MgO's was about 3 eV too low, and that of an oxide of Al and Ti 1.5 eV too high. So a change in the barrier for electrons between insulators was no better than predicting none. Where our DFT code holds a lanthanide's 4f shell in the core, it uses pslibrary's PAW files with an added f projector. That projector was set by agreement with VASP, so a repeat in VASP isn't wholly independent.", "caveats": ["The learned potential treated Ho as Y. DFT has Ho with its 4f shell in the core, so the edges leave out any 4f levels.", "By our own rule, a cell is partly crystallised if its cations' strongest Bragg peak is over half a perfect crystal's. Glassy ones have 0.15 to 0.4 of it, and some lie between.", "The hybrid's gaps of these glasses can miss those of real films by about 2 eV either way. Silica's is 9.9 eV against a measured 8.9 (Afanas'ev and Stesmans, 2000), and MgO's barriers on GaN are 2.3 eV for holes and 0.1 for electrons, against a measured 1.2 and 2.8 (Supardan and colleagues, 2019)."], "quench_ps": 13.8, "partly_crystallised": false, "density_g_cm3": 6.89, "optical_permittivity_zz": 3.35, "gap_ev": {"r2scan": 4.216, "hse06": 5.24, "dielectric_dependent_pbe0": 6.422, "dielectric_dependent_pbe0_with_vibrations": 6.262}, "cations": {"Ho": {"anions_around": 6.714, "median_bond_angstrom": 2.319}, "Si": {"anions_around": 4.083, "median_bond_angstrom": 1.635}}, "largest_force_left_ev_angstrom": 0.018, "structure_from_learned_potential": {"lattice_angstrom": [[11.427, 0.0, 0.0], [0.0, 11.427, 0.0], [0.0, 0.0, 11.427]], "sites_fractional": [["Si", 0.8999, 0.6563, 0.9064], ["Ho", 0.3778, 0.0918, 0.3789], ["Ho", 0.7731, 0.0659, 0.1619], ["Si", 0.6909, 0.2565, 0.6999], ["O", 0.5096, 0.8095, 0.7018], ["Si", 0.1487, 0.7344, 0.7264], ["Si", 0.5441, 0.2613, 0.1529], ["Ho", 0.4057, 0.4735, 0.3393], ["O", 0.0045, 0.9636, 0.4812], ["O", 0.4658, 0.3011, 0.0392], ["O", 0.2788, 0.004, 0.235], ["Si", 0.4967, 0.6933, 0.2257], ["O", 0.6229, 0.9626, 0.2538], ["Si", 0.5514, 0.6768, 0.7367], ["O", 0.2356, 0.1067, 0.5036], ["O", 0.6683, 0.6662, 0.8126], ["O", 0.2535, 0.3531, 0.648], ["O", 0.0213, 0.7108, 0.3342], ["O", 0.767, 0.5611, 0.2822], ["Ho", 0.4254, 0.7705, 0.5127], ["O", 0.3461, 0.5657, 0.5207], ["Ho", 0.4298, 0.4932, 0.9851], ["O", 0.9504, 0.1014, 0.7151], ["O", 0.693, 0.9305, 0.822], ["O", 0.1937, 0.7458, 0.8659], ["Si", 0.6887, 0.0324, 0.9238], ["Ho", 0.6843, 0.5901, 0.4557], ["Ho", 0.5958, 0.9897, 0.648], ["O", 0.8922, 0.7954, 0.9056], ["Ho", 0.1685, 0.9492, 0.5762], ["Ho", 0.4668, 0.1968, 0.8629], ["O", 0.7106, 0.9377, 0.0386], ["O", 0.261, 0.193, 0.816], ["O", 0.4484, 0.0383, 0.7577], ["O", 0.8143, 0.3241, 0.7318], ["O", 0.6215, 0.4786, 0.9962], ["Ho", 0.6834, 0.3107, 0.4035], ["O", 0.6956, 0.7893, 0.4085], ["O", 0.6272, 0.7445, 0.1828], ["Ho", 0.8911, 0.8151, 0.4502], ["Ho", 0.369, 0.8799, 0.8249], ["O", 0.8033, 0.1407, 0.3542], ["O", 0.5893, 0.3522, 0.7371], ["O", 0.8795, 0.5776, 0.7923], ["Ho", 0.9365, 0.502, 0.3529], ["Ho", 0.9438, 0.4986, 0.6307], ["O", 0.411, 0.8055, 0.2168], ["Ho", 0.7269, 0.4703, 0.8495], ["O", 0.9647, 0.1299, 0.1953], ["O", 0.8768, 0.3789, 0.9726], ["Ho", 0.1809, 0.287, 0.4822], ["O", 0.1985, 0.9787, 0.7772], ["O", 0.6843, 0.2355, 0.1295], ["O", 0.805, 0.4246, 0.4927], ["O", 0.1259, 0.7645, 0.0908], ["Si", 0.6894, 0.8409, 0.2766], ["Ho", 0.0742, 0.4276, 0.0369], ["O", 0.4787, 0.8311, 0.9743], ["O", 0.0844, 0.1089, 0.9448], ["O", 0.8295, 0.855, 0.2433], ["O", 0.0421, 0.8223, 0.6896], ["O", 0.5667, 0.6215, 0.6077], ["O", 0.1124, 0.6071, 0.6792], ["Ho", 0.4546, 0.9733, 0.114], ["O", 0.162, 0.2957, 0.1281], ["Ho", 0.6611, 0.7719, 0.9746], ["Ho", 0.8891, 0.9251, 0.7629], ["O", 0.7918, 0.9401, 0.5956], ["O", 0.8141, 0.0995, 0.9473], ["O", 0.2349, 0.5623, 0.011], ["O", 0.5642, 0.0808, 0.9781], ["O", 0.0292, 0.6174, 0.9545], ["Ho", 0.2246, 0.7876, 0.2602], ["O", 0.3, 0.0378, 0.9784], ["Ho", 0.1542, 0.1183, 0.1314], ["Ho", 0.9365, 0.2223, 0.8655], ["O", 0.9764, 0.5235, 0.1677], ["Ho", 0.8873, 0.1004, 0.5362], ["O", 0.5086, 0.6559, 0.3631], ["Ho", 0.1756, 0.6245, 0.4802], ["O", 0.1029, 0.3576, 0.838], ["O", 0.8663, 0.3355, 0.2685], ["O", 0.3539, 0.3852, 0.8392], ["Ho", 0.7633, 0.4404, 0.1272], ["O", 0.4532, 0.5952, 0.8005], ["O", 0.0707, 0.4593, 0.4868], ["Si", 0.9219, 0.2102, 0.3045], ["O", 0.5609, 0.3684, 0.2485], ["O", 0.2699, 0.782, 0.6648], ["O", 0.0078, 0.2201, 0.4154], ["O", 0.2532, 0.6047, 0.3078], ["Si", 0.2325, 0.3314, 0.7861], ["O", 0.4817, 0.1483, 0.2145], ["O", 0.245, 0.8171, 0.446], ["Ho", 0.4375, 0.4598, 0.6429], ["O", 0.4564, 0.5792, 0.157], ["O", 0.5501, 0.4261, 0.4779], ["Ho", 0.942, 0.7086, 0.1596], ["O", 0.6889, 0.1953, 0.5709], ["O", 0.4723, 0.9585, 0.4971], ["O", 0.8091, 0.6241, 0.0138], ["Si", 0.1578, 0.6759, 0.9844], ["O", 0.6582, 0.148, 0.7867], ["O", 0.3322, 0.2954, 0.3794], ["Si", 0.2041, 0.0759, 0.8763], ["O", 0.8755, 0.6378, 0.5211]]}, "structure_after_r2scan": {"lattice_angstrom": [[11.137, 0.107, 0.087], [0.107, 11.354, 0.064], [0.087, 0.064, 11.458]], "sites_fractional": [["Si", 0.8983, 0.6572, 0.91], ["Ho", 0.3816, 0.087, 0.3733], ["Ho", 0.7724, 0.0612, 0.161], ["Si", 0.6928, 0.2573, 0.701], ["O", 0.5127, 0.8116, 0.6993], ["Si", 0.1516, 0.7344, 0.7289], ["Si", 0.5447, 0.2625, 0.1481], ["Ho", 0.4084, 0.4756, 0.3404], ["O", 0.0076, 0.961, 0.4783], ["O", 0.4628, 0.3074, 0.0375], ["O", 0.2795, 0.0028, 0.2339], ["Si", 0.4984, 0.6922, 0.2247], ["O", 0.6168, 0.9642, 0.261], ["Si", 0.5541, 0.6776, 0.7367], ["O", 0.2356, 0.1046, 0.4979], ["O", 0.6709, 0.6667, 0.8148], ["O", 0.259, 0.3489, 0.6446], ["O", 0.0229, 0.7071, 0.3415], ["O", 0.786, 0.5763, 0.2799], ["Ho", 0.4273, 0.7676, 0.5138], ["O", 0.3469, 0.5714, 0.5198], ["Ho", 0.4286, 0.4968, 0.9844], ["O", 0.9505, 0.1059, 0.7116], ["O", 0.6889, 0.9304, 0.8247], ["O", 0.1933, 0.7485, 0.8689], ["Si", 0.6829, 0.0373, 0.9212], ["Ho", 0.6889, 0.5873, 0.4543], ["Ho", 0.5955, 0.9882, 0.6448], ["O", 0.8824, 0.7967, 0.9072], ["Ho", 0.1716, 0.9482, 0.5753], ["Ho", 0.4651, 0.2079, 0.8581], ["O", 0.6876, 0.9441, 0.0434], ["O", 0.2609, 0.1969, 0.8211], ["O", 0.4509, 0.0459, 0.756], ["O", 0.8161, 0.3298, 0.7271], ["O", 0.622, 0.4779, 0.9964], ["Ho", 0.6798, 0.3053, 0.4055], ["O", 0.6945, 0.7893, 0.4135], ["O", 0.6312, 0.7474, 0.1838], ["Ho", 0.8905, 0.8122, 0.4577], ["Ho", 0.3702, 0.8853, 0.8237], ["O", 0.8016, 0.134, 0.3559], ["O", 0.5843, 0.3503, 0.7393], ["O", 0.8842, 0.5768, 0.7972], ["Ho", 0.9423, 0.4812, 0.3532], ["Ho", 0.9483, 0.4975, 0.6355], ["O", 0.4087, 0.8044, 0.2136], ["Ho", 0.7281, 0.4712, 0.8502], ["O", 0.9651, 0.1255, 0.1935], ["O", 0.8727, 0.3789, 0.9711], ["Ho", 0.1858, 0.2851, 0.4819], ["O", 0.1962, 0.9842, 0.773], ["O", 0.6868, 0.2314, 0.1183], ["O", 0.8041, 0.4202, 0.4856], ["O", 0.1201, 0.7654, 0.097], ["Si", 0.6884, 0.8418, 0.2813], ["Ho", 0.0764, 0.4254, 0.0287], ["O", 0.476, 0.8285, 0.9714], ["O", 0.0778, 0.1114, 0.9436], ["O", 0.8309, 0.8592, 0.2457], ["O", 0.0408, 0.8229, 0.691], ["O", 0.5716, 0.6201, 0.6089], ["O", 0.118, 0.6069, 0.6807], ["Ho", 0.461, 0.9716, 0.11], ["O", 0.1647, 0.2911, 0.1182], ["Ho", 0.6634, 0.7754, 0.9736], ["Ho", 0.889, 0.9307, 0.7681], ["O", 0.7953, 0.9409, 0.5998], ["O", 0.8198, 0.0852, 0.9477], ["O", 0.2363, 0.5638, 0.016], ["O", 0.553, 0.0882, 0.9716], ["O", 0.0291, 0.6185, 0.9593], ["Ho", 0.2209, 0.7921, 0.2621], ["O", 0.2945, 0.0307, 0.9765], ["Ho", 0.1553, 0.1139, 0.1265], ["Ho", 0.9309, 0.2216, 0.8644], ["O", 0.9838, 0.5096, 0.1687], ["Ho", 0.8898, 0.0978, 0.535], ["O", 0.5124, 0.6547, 0.362], ["Ho", 0.1708, 0.627, 0.4769], ["O", 0.0925, 0.3602, 0.827], ["O", 0.8543, 0.3301, 0.2668], ["O", 0.3455, 0.3938, 0.8387], ["Ho", 0.7619, 0.441, 0.1264], ["O", 0.4527, 0.5964, 0.7996], ["O", 0.0754, 0.458, 0.4908], ["Si", 0.919, 0.2055, 0.3021], ["O", 0.569, 0.3673, 0.2458], ["O", 0.275, 0.7856, 0.6682], ["O", 0.0083, 0.2265, 0.4085], ["O", 0.2562, 0.6073, 0.3084], ["Si", 0.2289, 0.3341, 0.7822], ["O", 0.4805, 0.1499, 0.2096], ["O", 0.2447, 0.8154, 0.4482], ["Ho", 0.4356, 0.4647, 0.6436], ["O", 0.4621, 0.5771, 0.1573], ["O", 0.5503, 0.428, 0.4781], ["Ho", 0.9319, 0.6938, 0.1741], ["O", 0.6875, 0.1936, 0.5744], ["O", 0.4707, 0.9575, 0.4984], ["O", 0.8063, 0.6224, 0.0181], ["Si", 0.1568, 0.6797, 0.99], ["O", 0.6693, 0.1508, 0.7942], ["O", 0.3395, 0.2954, 0.3794], ["Si", 0.201, 0.077, 0.875], ["O", 0.8734, 0.6347, 0.5299]]}, "run_times": ["r²SCAN and HSE06 on the channel's crystal in our DFT code (8 atoms): 8 s on 16 vCPUs (Intel Xeon).", "melt, quench and vibrations of the glass with PET-MAD, 6 runs (106 atoms): 1,112 to 1,254 s each on 4 vCPUs (Intel Xeon).", "r²SCAN relaxation of the glass in our DFT code, 6 runs (106 atoms): 149 to 570 s each on 16 vCPUs (Intel Xeon).", "levels of the glass in our DFT code, once with HSE06 and twice with dielectric-dependent PBE0, 6 runs (106 atoms): 219 to 555 s each on 16 vCPUs (AMD EPYC, Intel Xeon).", "melt and quench of the insulator on the channel with PET-MAD, 10 runs (278 atoms): 592 to 1,473 s each on 16 vCPUs (AMD EPYC, Intel Xeon).", "r²SCAN relaxation of the stack in our DFT code, 10 runs (374 atoms): 213 to 825 s each on 16 vCPUs (AMD EPYC, Intel Xeon)."]}